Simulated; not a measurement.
{"formula": "Ca4Th3UN8", "space_group": "R-3m", "property": "orbital make-up of the electronic states", "method": {"name": "r²SCAN, with Löwdin's projections of the states", "program": "our DFT code", "known_error": "In our tests on 61 crystals, our DFT code and VASP agreed within 0.05 eV on a centre and 1 point on a share nine times in ten, but another choice of orbitals often changes a share by 10 to 60% of itself, and typically moves a centre by 0.1 eV, or by 0.3 for an early metal's d and 0.7 for a metal's p."}, "notes": ["Our DFT code projects the states on free atoms' orbitals, made orthogonal by Löwdin's method, and our own script averages over energy, so counts and shares are approximate.", "A shell's centre is the mean energy of the middle 80% of its filled states, over all its element's atoms, and its marks are the means around their 10% and 90% points. Its count includes its share of the bonds, so a formally empty shell has one too.", "What a shell has below the lowest energy that is counted, as in the 2s bands of N, O and F, is left out, so its count can be short.", "Energies are from the Fermi level, and states are counted down to −12 eV. A shell may have gaps between its marks, so its centre is a mean and needn't be a level. Weight in a distant band can pull a mark far out, and the centre too.", "In reality the 5f states of U are much changed by spin–orbit coupling and by correlation, which are left out, so their figures are only a rough guide.", "Densities of states are of both spins, and are converged to about 5%, except beside narrow peaks and in dips. Those at the Fermi level are averaged over about 0.1 eV, so beside a steep edge they take in its tail.", "The rest of the states lies in shells that aren't named, such as most elements' outer s, or in no orbital, as between the atoms. Most metals' empty p shells aren't projected on, so their neighbours' counts and shares take in part of that weight.", "The empty d shell of Ca is projected on for the shares, and not for the counts.", "The d shells of Ca, Th and U are wide enough to take in part of the neighbours' states, so their weight in the filled states and at the Fermi level can be too high.", "The f shell of Th is empty in the free atom, so its count is mixed in from other states, and its weight in the filled states and at the Fermi level depends much on the projection.", "These states are calculated without spin–orbit coupling, which would split Th 5f and Th 6d.", "The remaining notes are on the crystal's structure and ground state.", "A partly filled 5f shell has several states in r²SCAN, and a calculation can end in one that is up to 0.1 eV per atom above the lowest, with another gap and another ranking of the magnetic orders. In our tests, r²SCAN's volumes for metals with moments on uranium ran from 4% too small to 7% too large. In our tests against measurement, r²SCAN bound U₂N₃ too strongly, by 0.12 to 0.15 eV per atom, though it had UN's formation energy right.", "r²SCAN can give a metal moments that are too large, or that the real one lacks, and can choose the wrong order."], "caution": "The crystal's structure or ground state is in some doubt; see the notes after the results.", "structure": {"cell": {"a": 7.241, "c": 17.26}, "sites": [["Ca", "3a", 0, 0, 0], ["Ca", "9e", 0.5, 0, 0], ["Th", "9d", 0.5, 0, 0.5], ["U", "3b", 0, 0, 0.5], ["N", "6c", 0, 0, 0.242], ["N", "18h", 0.1586, 0.8414, 0.5735]], "relaxed_in": "r²SCAN", "starting_structure": "a calculated one from the Alexandria database"}, "values": {"filled_shells": {"Th 6d": {"electrons_per_atom": 1.8, "centre_eV": -3.67, "lower_mark_eV": -4.8, "upper_mark_eV": -1.9}, "Th 5f": {"electrons_per_atom": 0.6, "centre_eV": -2.92, "lower_mark_eV": -4.2, "upper_mark_eV": -2.2}, "U 6d": {"electrons_per_atom": 1.9, "centre_eV": -3.9, "lower_mark_eV": -4.9, "upper_mark_eV": -2.5}, "U 5f": {"electrons_per_atom": 2.7, "centre_eV": -1.94, "lower_mark_eV": -3.7, "upper_mark_eV": -0.4}, "N 2p": {"electrons_per_atom": 4.2, "centre_eV": -3.28, "lower_mark_eV": -4.5, "upper_mark_eV": -2.2}}, "states_at_the_fermi_level_per_eV_per_atom": 0.31, "mean_states_per_eV_per_atom_in_ranges_from_the_fermi_level": {"−1.5 to 0 eV": 0.084, "−0.3 to 0 eV": 0.2, "0 to 0.3 eV": 0.32, "0 to 1.5 eV": 0.63}, "shares_at_the_fermi_level_percent": {"U 5f": 37, "Th 6d": 24, "Ca 3d": 24, "N 2p": 5, "Th 5f": 4, "U 6d": 3, "the rest": 3}, "states_at_the_fermi_level_per_eV_per_atom_of_its_element": {"Ca 3d": 0.29, "Th 6d": 0.39, "Th 5f": 0.071, "U 6d": 0.17, "U 5f": 1.79, "N 2p": 0.033}}, "ground_state": {"method": "r²SCAN", "program": "our DFT code", "energy_above_hull_meV_per_atom": 38, "magnetic_order": "ferromagnetic"}, "notes_on_the_results": {"notes": ["Within 1.5 eV of the Fermi level the density of states, per eV and atom and averaged over about 0.1 eV, is highest (1.21) at +1.15 eV. Unaveraged, it is under 0.002, as in a gap or a very light band, from about −1.88 to −1.08 eV.", "The remaining notes are on the crystal's structure and ground state.", "The ground state's moments on uranium are the spins alone, without the orbital moments that spin–orbit coupling brings. The real moments on uranium, and their order, may be quite different, and in many such metals they vanish.", "The ground state's Fermi level lies about 0.4 eV above a gap of about 0.5 eV, with 1 electron between them for every 16 atoms. DFT can miss strong correlation in the 5f bands of uranium, so the real states at the Fermi level may be quite different."]}, "run_times": {"this_property": ["Our DFT code, r²SCAN single point with density of states, 2 runs (16 atoms, 6×6×6 k-mesh, 11×11×11 k-mesh for the density of states, spin-polarised): 33 to 94 s each on 16 vCPUs.", "Of these, the runs added for the analysis of the shells (methods run: r²SCAN) used 8.8 vCPU-minutes.", "Of these, the runs added for the analysis of the Fermi level (methods run: r²SCAN) used 25 vCPU-minutes.", "A calculation may also rest on runs that weren't added for it."]}}